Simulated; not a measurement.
{"formula": "C2H6ClN5O4", "space_group": "P-1", "property": "Bader charges", "method": {"name": "r²SCAN+rVV10, with Bader's analysis of the density", "program": "our DFT code", "known_error": "In our tests on over 100 crystals, our DFT code's and VASP's mean charges of an element differed by 0.01 e in the median, and by about 0.3 e at most, in perchlorates, where our DFT code's match a calculation with all the electrons."}, "notes": ["Sites are numbered by element in the order of the structure's list, and are given only where an element's atoms differ by 0.05 e or more.", "A Bader charge is not an oxidation state: in a salt it's usually smaller, and in an alloy it also counts how the atoms share the space.", "Our own script averages the atoms' charges, and gives any maximum of the density on a bond between two like atoms of a non-metal or metalloid to those atoms.", "The remaining notes are on the crystal's structure and ground state.", "In a crystal of molecules, the gap in r²SCAN+rVV10 was typically 35 to 45% narrower than by G₀W₀ in our tests."], "values": {"mean_charges_e": {"C": 1.73, "H": 0.51, "O": -1.06, "N": -1.12, "Cl": 3.33}, "charges_of_unlike_sites_e": {"C1": 1.77, "C2": 1.69, "H1": 0.54, "H2": 0.49, "H3": 0.53, "H4": 0.47, "H5": 0.5, "H6": 0.51, "N1": -1.33, "N2": -1.28, "N3": -0.91, "N4": -1.29, "N5": -0.79}, "mean_basin_volumes_Å3": {"C": 4.5, "H": 2.7, "O": 16.2, "N": 14.4, "Cl": 5.3}}, "structure": {"cell": {"a": 5.27, "b": 7.562, "c": 8.894, "alpha": 74.66, "beta": 83.62, "gamma": 83.74}, "sites": [["C", "2i", 0.0078, 0.1045, 0.1895], ["C", "2i", 0.2154, 0.9374, 0.3867], ["H", "2i", 0.0717, 0.1734, 0.7053], ["H", "2i", 0.181, 0.7063, 0.9722], ["H", "2i", 0.2051, 0.335, 0.1801], ["H", "2i", 0.2457, 0.6664, 0.4998], ["H", "2i", 0.2815, 0.9258, 0.9294], ["H", "2i", 0.4355, 0.8049, 0.5583], ["O", "2i", 0.2268, 0.4575, 0.9139], ["O", "2i", 0.2376, 0.3877, 0.6688], ["O", "2i", 0.382, 0.5448, 0.2457], ["O", "2i", 0.4328, 0.1758, 0.8781], ["N", "2i", 0.0316, 0.9352, 0.2889], ["N", "2i", 0.1458, 0.8427, 0.9259], ["N", "2i", 0.175, 0.2011, 0.227], ["N", "2i", 0.2773, 0.7937, 0.5056], ["N", "2i", 0.307, 0.0994, 0.3521], ["Cl", "2i", 0.3799, 0.3697, 0.8039]], "relaxed_in": "r²SCAN+rVV10", "starting_structure": "a measured one from the Crystallography Open Database"}, "ground_state": {"method": "r²SCAN+rVV10", "program": "our DFT code", "energy_above_hull_meV_per_atom": 556, "magnetic_order": "none"}, "run_times": {"this_property": ["Our DFT code, r²SCAN+rVV10 single point with Bader charges (36 atoms, 120 k-points): 25 s on 16 vCPUs (Intel Xeon)."]}}